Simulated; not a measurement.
{"formula": "Li2Pt(IO3)6", "space_group": "P3", "property": "point defect", "of": {"defect": "C on O's site", "site": ["O", "3d", 0.5294, 0.3875, 0.3231]}, "method": {"name": "r²SCAN supercell at one k-point, searched from several starting structures in PBEsol, corrected for its size, and set against HSE06's band edges", "program": "VASP 6.6.1, with our DFT code for the band edges and the permittivity, and pydefect 0.10.1 for the correction", "known_error": "Twenty-four acceptors' levels were 0.26 eV from measured ones on average, and mostly too deep; formation energies were 0.5 eV off for Schottky and Frenkel pairs, nearly all in halides, and a like calculation of neutral oxygen vacancies was 0.8 eV off."}, "notes": ["The remaining notes are on the crystal's structure and ground state.", "In our tests on compounds of Rh, Ir, Pd, Pt or Au with oxygen or a halogen, the gap in r²SCAN was typically 30 to 50% narrower than HSE06's, which may itself be too wide."], "caution": "Some of these results are doubtful; see the notes after them.", "structure": {"cell": {"a": 9.285, "c": 5.289}, "sites": [["Li", "1a", 0, 0, 0], ["Li", "1b", "1/3", "2/3", 0.4549], ["Pt", "1c", "2/3", "1/3", 0.553], ["I", "3d", 0.0072, 0.3612, 0.9132], ["I", "3d", 0.3048, 0.3024, 0.4236], ["O", "3d", 0.057, 0.2149, 0.7768], ["O", "3d", 0.1135, 0.5337, 0.6994], ["O", "3d", 0.1717, 0.7229, 0.2343], ["O", "3d", 0.2189, 0.1233, 0.2195], ["O", "3d", 0.463, 0.2088, 0.7655], ["O", "3d", 0.5294, 0.3875, 0.3231]], "relaxed_in": "r²SCAN", "starting_structure": "a guess, made by putting other elements into another crystal's structure, and relaxing or resizing it with learned potentials"}, "values": {"host_band_gap_eV": 3.54, "stable_charges": [2, 0, -1, -2], "transition_levels": [{"charges": "+2/0", "above_valence_band_eV": 1.6, "below_conduction_band_eV": 1.94}, {"charges": "0/-1", "above_valence_band_eV": 2.92, "below_conduction_band_eV": 0.61}, {"charges": "-1/-2", "above_valence_band_eV": 3.21, "below_conduction_band_eV": 0.33}], "formation_energy_with_fermi_level_at_valence_band_top_eV": {"+2": 3.41, "+1": 5.17, "0": 6.61, "-1": 9.53, "-2": 12.74}, "formation_energy_with_fermi_level_in_mid_gap_eV": 6.61, "growth_for_these_energies": {"chemical_potentials_from_elements_at_0_K_eV": {"C": -4.09, "O": 0.0}, "in_equilibrium_with": ["solid PtO₂ from the Materials Project", "solid LiIO₃ from the Materials Project", "solid CO₂ from the Materials Project"]}, "unpaired_electrons": {"+2": 0, "0": 0, "-1": 1, "-2": 0}}, "ground_state": {"method": "r²SCAN", "program": "our DFT code", "energy_above_hull_meV_per_atom": 0, "magnetic_order": "none"}, "notes_on_the_results": {"notes": ["Charges from +2 to −2 were calculated, in a supercell of 81 atoms whose images lie 10.7 Å apart. There, at one mean-value k-point, away from Γ, VASP relaxed 19 defect structures with PBEsol, and then, with r²SCAN, the best at each charge that the defect held. A relaxation stops, often at its first step in the second functional, once it is predicted to gain under 4 meV more in the first or 8 meV in the second, and that gain is counted. One that runs out of steps may have up to 50 meV left. The size correction (after Kumagai and Oba) uses a static permittivity of 7.0 to 9.1 by axis. Of three sites it is on the one that is lowest at a charge of −2, by 0.46 and 0.71 eV in PBEsol. Its other charges were started only there, and on another site its levels may differ. Of the six sites that O has, only three were calculated.", "Aligned by the mean electrostatic potential, HSE06's valence-band top lies 0.78 eV below r²SCAN's, and its conduction-band bottom 0.40 eV above r²SCAN's, whose gap is 2.35 eV with the supercell's settings. These values leave out spin–orbit coupling, which narrows the ground state's gap by 0.04 eV. Unless it is said below, a deep level stays put while those edges move, so its depth changes by that edge's shift.", "The level (+2/0) takes more than one electron at once (negative U), and there the charge +1 lies 0.16 eV higher.", "At a charge of −2, it has 1 O at 1.21 Å and 1 Pt at 2.08 Å, where O had 1 I at 1.90 Å and 1 Pt at 2.00 Å (of which 1 I is now 2.74 Å away), and lies 0.6 Å off the site, and one O atom has moved 1.6 Å towards the defect's site. At a charge of −1, with one unpaired electron and 66% of the atoms' spin on one Pt, one C and one I, it has 1 O at 1.20 Å and 1 Pt at 1.99 Å, where O had 1 I at 1.90 Å and 1 Pt at 2.00 Å (of which 1 I is now 2.45 Å away), and lies 0.6 Å off the site, and one O atom has moved 1.6 Å towards the defect's site. At a charge of 0, it has 1 O at 1.18 Å and 1 Pt at 1.93 Å, where O had 1 I at 1.90 Å and 1 Pt at 2.00 Å (of which 1 I is now 2.36 Å away), and lies 0.8 Å off the site, and one O atom has moved 1.8 Å towards the defect's site. At a charge of +2, it has 1 O at 1.18 Å and 1 Pt at 1.95 Å, where O had 1 I at 1.90 Å and 1 Pt at 2.00 Å (of which 1 I is now 2.41 Å away), and lies 1.0 Å off the site, and one O atom has moved 1.3 Å towards the defect's site.", "By these energies the crystal can't form from I₂ and O₂ at 1000 K and 1 bar (−1.06 eV for I and −1.10 eV for O), so the growth that needs the least of those gases is taken, whether or not it is the best.", "At a charge of +2 the defect can capture an electron from the conduction-band bottom, which frees 1.78 eV. Its luminescence isn't settled, since with the atoms held the charge of +1 didn't stay on the defect, so these numbers are only for information. The atoms then move, by 9.6 amu^½ Å in mass-weighted distance, and give 0.93 eV to phonons, so the emission peaks at 0.85 eV. Of that relaxation, 0.10 eV is the correction for the cell's size, mostly for the ions' polarisation beyond it. The motion and its forces are only those within the cell. By the forces that set off that motion, the phonons' mean energy is 25 meV, and so the Huang–Rhys factor is 36. That makes the band 0.36 eV wide at half its height in the cold, and 0.54 eV at 300 K. The two states' parabolas cross 0.19 eV up, which is the classical barrier to capture without light. Any error in HSE06's gap passes into these energies. This capture is at the level (+2/+1), 1.76 eV above the valence-band top and 1.78 eV below the conduction-band bottom. That isn't among the levels above, since the state at a charge of +1 misses being stable by 0.16 eV where it comes nearest. In that state, with one unpaired electron and 67% of the atoms' spin on one I and one O, it has 1 O at 1.18 Å and 1 Pt at 1.94 Å, where O had 1 I at 1.90 Å and 1 Pt at 2.00 Å (of which 1 I is now 2.35 Å away), and lies 0.8 Å off the site, and one O atom has moved 1.7 Å towards the defect's site.", "At a charge of 0 at least one starting structure didn't settle, or rearranged the whole cell, and is left out. Not every starting structure settled in the search for a distortion that traps a hole at a charge of −2, so a lower state at a charge of −1 may have been missed.", "These further numbers aren't settled. At a charge of −1 the search for a trapped hole found one that is bound by 2.74 eV, but its level reached the gap's other edge, where this method can't follow it. The distortion that traps the hole costs 0.40 eV, so that its light would peak at 0.39 eV.", "The level (−1/−2) lies inside r²SCAN's own conduction band, and would leave the gap if it moved with that edge to HSE06's. By this method, the last electron at a charge of −1 and −2 is bound hardly more deeply, if at all, than one that traps itself in the perfect crystal, which gains 0.83 eV with its self-interaction avoided. So it may belong or pass to the host, and those charges may not be stable. Only the nearest neighbours are listed, so longer bonds may be left out. In such a compound of Pt, HSE06's gap may be too wide as well as too narrow, and the levels' depths err with it. The edges' error also passes into the formation energies of charged states, and of those with a shallow or localised carrier."]}, "run_times": {"this_property": ["Our DFT code, r²SCAN single point (27 atoms, 36 k-points): 47 s on 4 vCPUs (Intel Xeon).", "Our DFT code, HSE06 single point with band energies (27 atoms, 36 k-points, bands at 4 k-points): 3.2 min on 16 vCPUs (AMD EPYC).", "Our DFT code, r²SCAN single point with band energies (27 atoms, 48 k-points, bands at 4 k-points): 47 s on 4 vCPUs (Intel Xeon).", "Our DFT code, r²SCAN DFPT Γ-point phonons, permittivity and Born charges with their ground state (27 atoms, 36 k-points, further k-points of its own for the field's response): 3.4 min on 16 vCPUs (Intel Xeon).", "pydefect, finite-size charge corrections, 31 runs: 2 to 4 s each on 4 vCPUs, summing to 79 s.", "Its runs, timed or not, include those on the perfect crystal, and any on an element, but not those behind its hull of competing phases."]}}